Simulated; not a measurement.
{"material": "an amorphous solid of 70.0% TeO₂, 19.0% WO₃, 7.0% Na₂O, 4.0% Nb₂O₅ by moles", "nominal_atomic_percent": {"Na": 4.18, "Nb": 2.39, "O": 66.87, "Te": 20.9, "W": 5.67}, "how_its_cells_were_made": "The learned potential PET-MAD-S 1.6 cooled 6 melts of about 100 atoms (starting temperature 2500 to 2900 K) at 56 to 63 K/ps, with its pressure corrected to DFT's, to 45% of their starting temperature, and then to 300 K in a few ps. VASP, in r²SCAN+rVV10 without spin, then relaxed each glass's atoms and volume at 0 K. Springs kept the hot anions from pairing. So fast a quench leaves more disorder than a real glass has, and the composition may really crystallise or unmix.", "cell": "Number 1 of 6. One cell's values scatter about the glass's.", "atoms_in_the_cell": {"Na": 4, "Nb": 2, "O": 67, "Te": 21, "W": 6}, "structure": {"method": "A learned potential's quench, last relaxed in r²SCAN+rVV10 by our DFT code.", "cubic_cell_side_angstrom": 11.491, "positions_angstrom": {"Na": [[4.25, 10.66, 6.85], [1.99, 11.23, 4.36], [2.57, 7.55, 10.68], [10.06, 5.54, 8.32]], "Nb": [[7.95, 2.85, 9.52], [1.45, 6.36, 3.36]], "O": [[4.15, 6.67, 9.09], [11.38, 7.26, 4.12], [0.36, 7.25, 10.64], [3.37, 3.03, 1.05], [11.3, 10.55, 5.06], [4.36, 0.92, 2.27], [9.33, 2.78, 4.56], [6.5, 2.61, 8.56], [6.92, 7.98, 4.85], [1.51, 9.85, 10.83], [0.42, 1.54, 4.27], [5.13, 7.01, 2.18], [0.24, 3.81, 8.94], [9.15, 7.95, 11.06], [6.52, 10.23, 6.63], [9.55, 5.53, 5.99], [6.82, 4.8, 2.01], [9.35, 2.86, 11.35], [9.83, 7.8, 8.41], [9.89, 0.31, 2.93], [0.79, 10.12, 8.25], [8.27, 0.93, 10.01], [2.4, 9.81, 5.97], [3.03, 3.08, 3.83], [2.76, 7.54, 4.09], [9.28, 3.21, 8.27], [2.83, 2.62, 9.64], [4.82, 5.38, 0.06], [4.83, 8.34, 6.96], [2.21, 5.37, 5.07], [2.14, 7.74, 7.84], [0.55, 3.62, 0.39], [6.23, 2.43, 0.69], [8.55, 11.05, 0.75], [5.37, 5.49, 4.26], [5.61, 10.57, 3.9], [7.51, 9.35, 9.32], [6.61, 6.94, 10.11], [10.25, 1.21, 6.54], [1.26, 1.63, 7.55], [10.82, 1.2, 9.3], [2.19, 10.04, 2.4], [9.22, 5.37, 3.51], [10.17, 10.34, 10.23], [11.36, 9.02, 1.21], [9.19, 7.7, 2.11], [6.75, 8.8, 0.6], [3.99, 8.82, 0.4], [4.42, 3.65, 6.13], [8.6, 11.32, 5.0], [5.89, 2.78, 3.49], [3.82, 0.77, 5.01], [6.39, 1.21, 5.5], [9.83, 5.6, 11.46], [7.14, 0.79, 2.74], [11.29, 3.57, 6.34], [7.4, 4.5, 10.38], [5.56, 11.12, 0.27], [2.53, 4.77, 7.77], [2.18, 4.94, 2.23], [6.01, 5.82, 6.91], [2.33, 7.37, 1.73], [0.18, 4.53, 3.83], [0.02, 6.27, 1.75], [9.21, 10.32, 7.46], [3.58, 10.67, 9.1], [2.54, 0.45, 0.31]], "Te": [[7.28, 2.84, 2.19], [1.03, 8.95, 6.77], [7.6, 7.12, 0.32], [3.69, 6.7, 7.26], [9.42, 7.19, 3.93], [2.53, 3.61, 5.64], [8.28, 10.8, 2.59], [1.9, 3.09, 2.21], [2.04, 4.23, 9.56], [7.67, 0.25, 6.59], [1.12, 10.68, 1.04], [10.32, 4.08, 0.98], [5.39, 9.53, 10.85], [6.73, 8.19, 6.63], [4.37, 1.37, 0.41], [1.9, 11.26, 9.47], [4.97, 5.14, 2.28], [6.09, 4.43, 5.63], [9.81, 0.6, 11.04], [3.71, 8.44, 2.48], [5.63, 5.25, 9.88]], "W": [[9.21, 9.36, 8.96], [5.24, 0.77, 3.99], [10.83, 7.41, 0.52], [10.52, 0.59, 4.78], [11.18, 2.29, 7.88], [10.26, 4.25, 4.95]]}}, "density": {"method": "The volume that VASP's r²SCAN+rVV10 gave after the learned potential's quench.", "known_error": "It was 4% from the measured density (root mean square) in 45 oxide glasses and dense films.", "g_per_cm3": 5.62}, "thermal_conductivity": {"method": "Calculated by the harmonic theory of Allen and Feldman, in r²SCAN+rVV10 without spin, by our plane-wave PAW DFT code. That relaxed the cell's atoms again at its volume, to 0.003 eV/Å, and found its force constants by perturbation theory, at 500 eV and Γ. They were interpolated to 4×4×4 wavevectors, with the long-ranged forces of the Born charges. A mode's diffusivity sums its couplings to the others by the heat flux, and we gave that sum's delta function a Gaussian's standard deviation of 0.92 meV, which is four spacings of the lower half of the modes. The modes have Bose–Einstein statistics, and the structure is frozen at every temperature. Anharmonicity, the long free paths of sound waves, any electrons' heat and a film's interfaces are left out.", "known_error": "It usually reads low, and it failed its check on films. For about 55 bulk oxide glasses at room temperature, it gave a median 0.8 of the measured value, and 0.65 to 1.1 for eight in ten. About a quarter of those were measured as diffusivities, which we multiplied by our own heat capacities. For 19 oxide and nitride films the median was 0.8 too, but that range was 0.5 to 1.6, and it predicted the changes between one laboratory's films no better than assuming none. In–Zn and In–Ga–Zn oxides read 0.45 to 0.75, and no oxide of Hf or Zr could be checked. Other temperatures are nearly unchecked, and the cold values can be much lower still, as Si₃N₄'s was at 100 K.", "cautions": ["Some of these results are doubtful; see the notes after them."], "at_300_k_w_per_m_k": 0.476, "along_x_y_and_z_at_300_k_w_per_m_k": [0.479, 0.477, 0.473], "by_temperature_w_per_m_k": {"100 K": 0.28, "150 K": 0.356, "200 K": 0.409, "250 K": 0.448, "300 K": 0.476, "400 K": 0.514, "500 K": 0.536, "600 K": 0.549}, "notes_on_the_results": {"cautions": ["In this cell, some interpolated modes away from Γ are imaginary, and are left out."]}}, "dielectric_response": {"method": "Perturbation theory in r²SCAN+rVV10 by our DFT code, on a shifted 2×2×2 mesh, with the ions' part from the harmonic modes at Γ. One soft mode can dominate that part in a cell.", "known_error": "These weren't themselves checked against measurements. In 356 oxide cells both constants were a median 2% above those of a method in VASP, whose static constant erred by about 25% against measured oxides. That one was 1.6 to 1.8 times too high for five of nine films with much La or Zr, and only 0.4 to 0.6 of the four highest measured constants, those of Nb₂O₅, SrTa₂O₆, LaLuO₃ and a bismuth borate.", "electronic_dielectric_constant": 4.31, "static_dielectric_constant": 19.0, "mean_born_charges_e": {"Na": 1.2, "Nb": 5.33, "O": -2.1, "Te": 4.34, "W": 5.66}}, "run_times": ["r²SCAN+rVV10 relaxation, perturbation theory with a field and Allen–Feldman sums in our DFT code (100 atoms): 778 s on 16 vCPUs (AMD EPYC)."]}